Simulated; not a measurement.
{"formula": "Th2H2SeS2", "space_group": "R-3m", "property": "band gap", "method": {"name": "HSE06, without phonons or spin–orbit coupling, but for the values that name the coupling", "program": "dft", "known_error": "In our tests on 150 semiconductors to which it gave 1 to 4 eV, HSE06 missed the measured gap by 0.3 eV on average, and was up to about 1 eV too narrow in ionic ones."}, "notes": ["HSE06's band edges were sought on its k-mesh, at points where the ground state's bands lie at or near their edges, and where its own levels pointed to a narrower gap. So a place that symmetry doesn't fix is usually taken from those bands, and is only rough.", "The change that spin–orbit coupling makes to the gap is from HSE06 made self-consistent with it.", "Coordinates of k are in the reciprocal axes of the conventional cell."], "values": {"band_gap_eV": 3.51, "gap_type": "indirect", "valence_top_at": "near k = (0.09, 0.09, 0)", "conduction_bottom_at": "Γ", "least_direct_gap_eV": 3.57, "least_direct_gap_at": "Γ", "band_gap_with_spin_orbit_eV": 3.46, "least_direct_gap_with_spin_orbit_eV": 3.55}, "structure": {"cell": {"a": 4.023, "c": 30.713}, "sites": [["Th", "6c", 0, 0, 0.2644], ["H", "6c", 0, 0, 0.3956], ["Se", "3a", 0, 0, 0], ["S", "6c", 0, 0, 0.1182]], "relaxed_in": "r²SCAN+rVV10", "starting_structure": "a calculated one from the Alexandria database"}, "ground_state": {"method": "r²SCAN+rVV10", "program": "dft", "energy_above_hull_meV_per_atom": 43, "band_gap_eV": 2.94, "band_gap_with_spin_orbit_eV": 2.91, "magnetic_order": "none"}, "notes_on_the_results": {"notes": ["At their nearest, the two edges' k-points lie 0.29 Å⁻¹ apart."]}, "run_times": {"this_property": ["HSE06 single point with band energies, 2 runs (7 atoms): 15 s (100 k-points, bands at 5 k-points) and 17 s (32 k-points, bands at 2 k-points) on 16 vCPUs (Intel Xeon).", "HSE06+SOC single point with band energies (7 atoms, 32 k-points, bands at 2 k-points): 1.9 min on 16 vCPUs (Intel Xeon).", "Together these used 39 vCPU-minutes."]}}